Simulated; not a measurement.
{"material": "amorphous Fe₆₂B₁₇Co₁₄Ni₇", "nominal_atomic_percent": {"B": 17.0, "Co": 14.0, "Fe": 62.0, "Ni": 7.0}, "how_its_cells_were_made": "The learned potential PET-OMat-S 1.0 cooled 4 melts of about 100 atoms (starting temperature 2700 to 3000 K) at 73 to 82 K/ps, with its pressure corrected to DFT's, to 45% of their starting temperature, and then to 300 K in a few ps. VASP, in r²SCAN at one k-point, with collinear spin from a ferromagnetic start, then relaxed each glass's atoms and volume at 0 K. So fast a quench leaves more disorder than a real glass has, and the composition may really crystallise or unmix.", "cell": "Number 4 of 4. One cell's values scatter about the glass's.", "atoms_in_the_cell": {"B": 18, "Co": 14, "Fe": 63, "Ni": 7}, "structure": {"method": "A learned potential's quench, relaxed in r²SCAN by VASP.", "cubic_cell_side_angstrom": 10.255, "positions_angstrom": {"B": [[0.98, 7.97, 1.8], [2.02, 3.72, 2.1], [8.07, 8.56, 2.02], [0.56, 6.61, 8.2], [8.45, 5.04, 2.1], [8.93, 3.36, 9.98], [9.61, 9.77, 4.57], [2.57, 7.65, 2.51], [4.18, 0.16, 7.7], [9.15, 0.0, 9.99], [9.72, 4.98, 3.41], [2.32, 10.13, 4.49], [0.76, 3.2, 6.06], [9.59, 8.46, 5.73], [6.99, 3.75, 4.87], [0.71, 1.68, 7.01], [7.19, 1.81, 2.33], [4.2, 7.66, 5.15]], "Co": [[1.87, 3.11, 7.99], [3.33, 4.02, 3.6], [0.77, 5.05, 6.85], [2.54, 7.8, 0.46], [3.4, 6.42, 3.81], [5.54, 0.48, 9.41], [1.83, 3.82, 0.12], [3.81, 4.07, 9.23], [0.77, 9.96, 6.03], [5.56, 1.71, 1.14], [4.32, 6.89, 8.9], [9.47, 3.09, 7.64], [0.88, 7.38, 6.33], [1.91, 8.07, 8.39]], "Fe": [[6.92, 6.88, 8.69], [5.15, 5.05, 5.0], [1.33, 5.83, 2.32], [7.85, 1.74, 9.2], [7.55, 4.37, 8.7], [4.85, 2.74, 5.33], [7.18, 5.43, 6.26], [2.33, 5.67, 8.62], [9.16, 1.7, 1.29], [6.05, 9.31, 5.17], [9.17, 4.1, 5.39], [1.46, 1.76, 1.48], [5.74, 2.89, 9.35], [3.25, 1.58, 3.23], [1.29, 5.47, 4.67], [3.03, 8.9, 6.37], [10.12, 4.01, 1.43], [5.89, 7.12, 4.05], [7.06, 3.02, 6.86], [3.23, 1.56, 9.9], [5.51, 0.7, 3.29], [7.23, 3.64, 1.07], [5.38, 7.04, 6.61], [5.65, 5.38, 10.23], [2.13, 9.75, 2.16], [8.24, 10.08, 6.16], [8.48, 3.11, 3.31], [9.68, 8.45, 8.09], [2.9, 4.06, 6.06], [9.45, 6.91, 2.32], [0.09, 4.67, 9.14], [2.11, 0.48, 7.99], [0.41, 6.84, 0.01], [6.19, 0.87, 7.18], [2.18, 1.77, 5.52], [0.88, 3.23, 3.78], [4.19, 0.51, 5.56], [8.19, 8.25, 4.07], [4.11, 2.24, 7.57], [9.58, 1.68, 5.39], [3.08, 6.41, 6.4], [7.34, 0.08, 0.89], [4.04, 3.35, 1.32], [0.61, 0.77, 3.56], [4.57, 7.47, 1.67], [7.65, 7.83, 6.54], [5.18, 4.8, 7.59], [8.2, 0.3, 3.33], [1.05, 8.3, 4.05], [3.66, 9.25, 9.31], [9.33, 6.44, 5.04], [1.03, 9.85, 10.07], [9.85, 9.56, 1.79], [8.53, 5.62, 0.13], [9.0, 6.04, 7.6], [7.5, 5.41, 3.78], [3.86, 8.98, 3.67], [7.04, 6.72, 1.65], [7.03, 1.64, 4.88], [5.24, 5.26, 2.45], [0.38, 2.02, 9.55], [9.6, 0.56, 7.97], [3.23, 5.59, 0.95]], "Ni": [[5.88, 3.18, 3.21], [4.34, 9.93, 1.3], [5.52, 8.91, 7.78], [8.56, 8.16, 0.11], [6.22, 8.91, 2.54], [5.96, 8.45, 0.02], [7.6, 9.59, 8.65]]}}, "density": {"method": "The volume that VASP's r²SCAN gave after the learned potential's quench.", "known_error": "Against 31 measured amorphous metals it was 3% high on average, and its root-mean-square error in a change was 9%.", "g_per_cm3": 7.62}}